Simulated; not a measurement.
{"formula": "Ca(OH)At", "space_group": "C2/m", "property": "refractive index and optical absorption", "method": {"name": "r²SCAN with spin–orbit coupling, by independent particles, with the shift that would give HSE06's gap without the coupling, and without excitons, local fields or phonons", "program": "dft", "known_error": "In our tests it missed 15 measured gaps of compounds of Tl, Pb or Bi by 0.4 eV on average, mostly too low, and eight refractive indices were 4% too high."}, "notes": ["Each transition is smeared by 0.1 eV, which limits how well an onset is placed.", "Local fields would lower the index and the absorption most for light polarised perpendicular to its layers. In our tests on four layered semiconductors, that index less the one within the layers was 0.2 to 0.6 too high, so a large birefringence may be half the real one, and a small one many times too small or of the wrong sign.", "The remaining notes are on the crystal's structure and ground state.", "Nearly all the compounds of At from which the hull is built are copies of like elements' compounds, so a missing competing phase is likelier than usual.", "Spin–orbit coupling, left out unless a result names it, is strong in At. In our r²SCAN tests it raised four astatides' formation energies by 0.2 eV per At atom, lowered KAtF₄'s by as much, and narrowed the astatides' gaps by up to 0.9 eV.", "The gap in r²SCAN is typically 20 to 30% too narrow, by our tests.", "With spin–orbit coupling a gap in r²SCAN is usually too narrow, so it needn't be nearer the real one than the gap without."], "structure": {"cell": {"a": 12.443, "b": 4.195, "c": 7.249, "beta": 108.97}, "sites": [["Ca", "4i", 0.212, 0, 0.2911], ["O", "4i", 0.3323, 0, 0.6119], ["H", "4i", 0.4127, 0, 0.629], ["At", "4i", 0.0976, 0, 0.8067]], "relaxed_in": "r²SCAN", "starting_structure": "a guess, made by putting other elements into another crystal's structure, with its cell estimated from like compounds, by learned potentials and a fit to DFT's volumes"}, "values": {"refractive_index_at_long_wavelengths": 2.0, "electronic_permittivity": 4.01, "refractive_index_at_589_nm": 2.09, "refractive_index_at_589_nm_by_polarisation": {"at 10° from c": 2.06, "along b": 2.09, "at 29° from a": 2.11}, "birefringence_at_long_wavelengths": 0.045, "birefringence_at_589_nm": 0.054, "abbe_number": 15, "onset_of_direct_absorption_at_1_per_μm_eV": 3.12, "onset_above_band_gap_eV": 0.19, "onset_of_direct_absorption_at_10_per_μm_eV": 4.11, "direct_absorption_at_589_nm_per_μm": 0, "efficiency_of_an_ideal_solar_cell_0.5_μm_thick_by_direct_absorption_percent": 3.1}, "ground_state": {"method": "r²SCAN", "program": "dft", "energy_above_hull_meV_per_atom": 0, "magnetic_order": "none"}, "notes_on_the_results": {"notes": ["Every transition is moved up by 0.28 eV, which without the coupling would make the least direct gap 3.65 eV, as in HSE06. The coupling narrows r²SCAN's least direct gap by 0.61 eV, to 2.76 eV, which the shift makes 3.04 eV. It narrows r²SCAN's band gap by 0.51 eV, and the same change turns the 3.44 eV in HSE06 into 2.93 eV.", "Some polarisation reaches 1 per μm at 3.07 eV, and at 3.64 eV all of them do, a spread of 0.57 eV. The first polarisation lies along b and the last at 33° from a, 90° apart.", "Up to 10 eV, the mean ε₂, smoothed by 0.1 eV, has a peak of 6.3 at 6.1 eV.", "Sunlight (AM1.5G) offers 2.3 mA/cm² above the band gap of 2.93 eV, of which a film 500 nm thick on a mirror, with no reflection at its front, absorbs 1.3 by direct transitions. With only the radiative loss of a perfect absorber with that gap, a film's efficiency would be 3.1%.", "Without the coupling, by the same functional and shift, absorption would reach 1 per μm at 3.74 eV, which is 0.30 eV above its band gap of 3.44 eV; the spread between polarisations would be 0.90 eV; the index at 589 nm would be 2.04; the Abbe number would be 20.2; a film's efficiency would be 0.4%."]}, "run_times": {"this_property": ["r²SCAN single point (8 atoms, 72 k-points): 12 s on 4 vCPUs (Intel Xeon).", "HSE06 single point with band energies (8 atoms, 36 k-points, bands at 2 k-points): 15 s on 16 vCPUs (Intel Xeon).", "r²SCAN+SOC single point with band energies (8 atoms, 72 k-points, with a search for the band edges over many further k-points): 1.8 min on 16 vCPUs (Intel Xeon).", "r²SCAN+SOC single point with independent-particle optics (8 atoms, 108 k-points, 2,916-point k-mesh for the optics, 88 empty bands): 70 min on 16 vCPUs (Intel Xeon).", "r²SCAN single point with independent-particle optics (8 atoms, 108 k-points, 2,916-point k-mesh for the optics, 44 empty bands): 2.9 min on 16 vCPUs (Intel Xeon).", "r²SCAN single point with independent-particle optics (8 atoms, 108 k-points, 44 empty bands, k·p interpolation between the k-points): 11 min on 4 vCPUs (Intel Xeon).", "Together these used 21 vCPU-hours."]}}